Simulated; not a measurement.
{"formula": "AgVF5", "space_group": "C2/c", "property": "relaxed structure and formation energy", "method": {"name": "r²SCAN+U (U = 1 eV on V)", "program": "dft", "known_error": "On oxides and halides with a U in our tests, it missed measured formation enthalpies by 0.03 eV per atom and volumes by 1% on average. Its competing phases and elements may have used any of our builds. Put on one zero, their energies agreed within 0.13 meV per atom in nine of ten, but about one magnetic run in fifty ended in another state."}, "notes": ["The hull is built from a list of measured and predicted phases of these elements, in the same method. Most of those were relaxed by a learned potential and then loosely by DFT, which in a few left the potential's cell as it was.", "The energies of the metals with a U, and of O₂, F₂ and Cl₂, each have a shift that is fitted to measured formation enthalpies.", "In our tests on fluorides of Cr and Co, the method favoured the metal's higher valence by about 0.2 eV per metal atom, which bears on the energy above the hull.", "A label such as F1 counts that element's sites, in the structure's order.", "The formation energy is relative to fcc Ag, V's fitted energy and F₂'s fitted energy.", "In our tests on five chlorides and bromides, the gap in r²SCAN with a U was up to 1.5 eV too narrow. We have tested no fluoride, whose gap may be several eV too narrow.", "r²SCAN+U can choose the wrong magnetic order, or give one to a crystal that really has none.", "A U can give moments to a compound with one d electron that really has none, as it does the metal SrVO₃, and VO₂, whose ions really pair."], "caution": "Some of these results are doubtful; see the notes after them.", "structure": {"cell": {"a": 8.879, "b": 6.523, "c": 7.658, "beta": 112.26}, "sites": [["Ag", "4e", 0, 0.5201, 0.25], ["V", "4a", 0, 0, 0], ["F", "4e", 0, 0.9609, 0.25], ["F", "8f", 0.0529, 0.2764, 0.5018], ["F", "8f", 0.2089, 0.0678, 0.0999]], "relaxed_in": "r²SCAN+U (U = 1 eV on V)", "before_relaxation": {"source": "a calculated one from the Open Quantum Materials Database", "space_group": "C2/c", "cell": {"a": 8.278, "b": 6.086, "c": 7.585, "beta": 112.77}, "sites": [["Ag", "4e", 0, 0.4896, 0.25], ["V", "4a", 0, 0, 0], ["F", "4e", 0, 0.9787, 0.25], ["F", "8f", 0.0942, 0.2809, 0.5299], ["F", "8f", 0.2152, 0.1179, 0.1055]]}}, "values": {"formation_energy_eV_per_atom": -2.51, "energy_above_hull_meV_per_atom": 0, "band_gap_eV": 0.96, "gap_is_direct": false, "least_direct_gap_eV": 0.97, "density_g_per_cm3": 4.11, "volume_Å3_per_atom": 14.66, "magnetic_order": "antiferromagnetic", "kind_of_order_is_decided_in_this_method": false, "net_moment_μB_per_formula_unit": 0.0, "dimensions_of_bonding": 3, "is_polar": false, "nearest_neighbours_Å": {"V–F": 1.77, "Ag–F": 2.4}, "neighbours": {"Ag": "7 F (6 at 2.40 to 2.50 and 1 at 2.88 Å)", "V": "6 F (2 at 1.77, 2 at 1.86 and 2 at 1.93 Å) [VF₆ octahedron]", "F1": "2 V at 1.93 Å (165° apart) and 1 Ag at 2.88 Å", "F2": "1 V at 1.86 Å and 2 Ag at 2.40 and 2.50 Å", "F3": "1 V at 1.77 Å and 1 Ag at 2.42 Å (V–F–Ag 158°)"}, "shortest_distances_of_other_pairs_Å": {"Ag–V": 3.67, "V–V": 3.83, "Ag–Ag": 3.84}, "lowest_mixture_of_other_formulas": [{"formula": "Ag2VF6", "space_group": "P-1", "share_of_atoms": 0.643, "formation_energy_eV_per_atom": -2.243, "structure_is_from": "our own calculations"}, {"formula": "VF4", "space_group": "P2_1/c", "share_of_atoms": 0.357, "formation_energy_eV_per_atom": -2.985}], "energy_above_that_mixture_meV_per_atom": -2}, "notes_on_the_results": {"notes": ["DFT reaches this structure both by itself and after a learned potential has taken the relaxation's first steps. Its relaxation looked for no distortion of lower symmetry, except any that an order of spins or orbitals brings. A separate calculation of its harmonic phonons, in the same method, gave an imaginary mode. That may mean that the crystal would distort at 0 K, but in a metal or a magnet it can also be only an error of that calculation. These values are for the structure as given.", "Through its 7 F, Ag shares edges with 2 Ag and 2 V, and corners with 4 V. Through its 6 F, V shares edges with 2 Ag, and corners with 4 Ag and 2 V (V–F–V 165°).", "Another structure of this formula, one built by analogy with a form of AgCoF₅, in space group C2/c too, lies 4 meV per atom below the crystal, which counts as a tie, and its volume is about 2% smaller.", "The magnetic order is undecided, since the lowest states are too close to rank with confidence.", "The gap depends on the order: in r²SCAN+U and on the same k-points, another state, with a net moment of 1.0 μB per formula unit, has a gap that is 0.19 eV narrower.", "Occupations of the d shells' natural orbitals, out of 1 for each spin, with U = 1 eV on V: V, majority 0.98, 0.32, 0.23, 0.22, 0.20 and minority 0.29, 0.22, 0.18, 0.16, 0.11.", "The electrons with a U may settle in several states, and this is the lowest that a search found in this cell.", "The band gap is indirect, from a point near k = (0.5, 0.02, 0) to the zone-boundary point k = (0.5, 0.5, 0). The least direct gap lies at a point near k = (0.44, 0.05, 0). Here k is in the reciprocal axes of the conventional cell."]}, "run_times": {"relaxation_and_ground_state": ["The learned potential PET-OMat, first guess at the structure, which DFT may not use (14 atoms): 11 s on 4 vCPUs (Intel Xeon).", "r²SCAN+U single point, 7 runs (14 atoms): from 9 s (120 k-points, light settings) to 18 s (48 k-points, spin-polarised) on 4 vCPUs (AMD EPYC), summing to 97 s.", "r²SCAN+U single point, 19 runs (spin-polarised): from 10 s (14 atoms, 144 k-points, light settings) to 59 s (28 atoms, 60 k-points, light settings) on 16 vCPUs, summing to 6.8 min.", "r²SCAN+U search for the lowest filling of the orbitals, 3 runs (14 atoms, spin-polarised, light settings): from 20 s (16 k-points) to 2.3 min (15 k-points) on 4 vCPUs (AMD EPYC), summing to 3.3 min.", "r²SCAN+U relaxation, 3 runs (14 atoms, spin-polarised): from 11 s (48 k-points, 2 steps) to 34 s (84 k-points, 13 steps) on 16 vCPUs (AMD EPYC), summing to 65 s.", "r²SCAN+U single point with band energies, 2 runs (14 atoms, 196 k-points, spin-polarised): 21 s (bands at 59 k-points) and 34 s (bands at 335 k-points) on 16 vCPUs (AMD EPYC).", "Together these used 2.7 vCPU-hours."]}}